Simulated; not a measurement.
{"material": "amorphous Hf₅₄Si₂₄Ti₁₁Zr₁₁ oxide", "nominal_atomic_percent": {"Hf": 18.0, "O": 66.67, "Si": 8.0, "Ti": 3.67, "Zr": 3.67}, "how_its_cells_were_made": "The learned potential PET-MAD-S 1.6 cooled 6 melts of about 100 atoms (starting temperature 4200 to 4500 K) at 92 to 98 K/ps, with its pressure corrected to DFT's, to 45% of their starting temperature, and then to 300 K in a few ps. VASP, in r²SCAN+rVV10 without spin, then relaxed each glass's atoms and volume at 0 K. Springs kept the hot anions from pairing. So fast a quench leaves more disorder than a real glass has, and the composition may really crystallise or unmix.", "cell": "Number 5 of 6. One cell's values scatter about the glass's.", "atoms_in_the_cell": {"Hf": 18, "O": 66, "Si": 8, "Ti": 3, "Zr": 4}, "structure": {"method": "A learned potential's quench, last relaxed in r²SCAN+rVV10 by our DFT code.", "cubic_cell_side_angstrom": 10.521, "positions_angstrom": {"Hf": [[6.76, 8.57, 8.34], [4.63, 3.9, 9.51], [5.05, 9.92, 0.18], [6.68, 6.15, 10.46], [6.54, 3.44, 4.66], [1.14, 4.03, 4.81], [10.28, 2.16, 1.65], [0.01, 8.1, 2.23], [3.5, 8.84, 7.52], [4.14, 5.02, 3.04], [9.09, 5.11, 2.02], [8.98, 1.11, 4.88], [3.48, 7.21, 0.41], [3.37, 8.31, 3.43], [1.51, 9.81, 10.23], [9.81, 7.17, 9.66], [6.35, 1.18, 8.41], [4.24, 5.62, 6.34]], "O": [[7.8, 2.37, 6.06], [10.13, 9.05, 0.19], [2.47, 4.19, 3.36], [1.03, 5.92, 5.37], [4.65, 5.48, 0.49], [6.78, 10.24, 6.98], [10.34, 3.69, 3.06], [0.02, 3.6, 0.28], [7.98, 4.82, 4.02], [4.61, 4.02, 4.95], [8.18, 2.03, 8.41], [0.16, 6.06, 8.2], [4.24, 6.53, 4.42], [1.29, 7.89, 3.75], [2.46, 1.76, 7.95], [5.18, 9.28, 4.07], [2.36, 4.56, 9.06], [7.18, 10.14, 9.66], [6.37, 5.08, 6.14], [3.23, 0.36, 0.38], [7.94, 7.89, 10.33], [7.06, 7.41, 4.03], [4.39, 8.62, 1.63], [0.04, 0.8, 3.53], [5.78, 1.59, 10.36], [1.92, 1.75, 2.25], [8.74, 5.49, 10.16], [2.02, 1.96, 4.9], [5.18, 7.93, 7.04], [5.0, 10.07, 8.65], [1.79, 8.75, 1.41], [9.53, 6.65, 3.49], [5.42, 1.64, 5.21], [10.28, 3.02, 8.27], [9.72, 0.18, 6.51], [0.04, 8.34, 6.0], [10.3, 6.53, 1.13], [5.01, 2.59, 7.87], [6.61, 4.09, 9.9], [2.6, 10.18, 3.68], [0.78, 1.16, 0.0], [6.59, 10.15, 1.66], [2.66, 4.11, 6.33], [3.19, 8.82, 9.59], [2.67, 8.24, 5.67], [3.19, 2.93, 0.27], [2.75, 6.74, 7.59], [8.7, 8.99, 2.38], [8.45, 4.37, 7.57], [5.82, 3.71, 2.71], [7.24, 6.55, 8.29], [3.06, 6.58, 2.24], [4.79, 5.3, 8.22], [3.92, 0.0, 6.35], [8.31, 3.3, 1.27], [9.03, 8.61, 8.12], [1.63, 6.89, 9.98], [8.79, 0.93, 0.97], [7.55, 10.15, 4.58], [7.68, 1.97, 3.5], [7.31, 5.99, 1.74], [8.51, 6.51, 6.01], [1.01, 9.44, 8.2], [10.09, 2.86, 5.76], [4.61, 1.51, 2.19], [5.48, 7.85, 9.98]], "Si": [[9.06, 2.88, 7.09], [3.3, 1.69, 1.32], [1.23, 7.51, 5.33], [1.72, 5.99, 8.6], [7.61, 5.64, 7.02], [10.19, 9.33, 7.23], [8.23, 6.39, 4.42], [1.71, 0.94, 3.69]], "Ti": [[6.95, 9.07, 3.3], [5.57, 10.39, 5.52], [8.31, 9.71, 0.61]], "Zr": [[1.45, 2.73, 9.29], [6.6, 2.03, 1.76], [8.7, 3.57, 9.74], [3.58, 2.23, 6.32]]}}, "density": {"method": "The volume that VASP's r²SCAN+rVV10 gave after the learned potential's quench.", "known_error": "It was 4% from the measured density (root mean square) in 45 oxide glasses and dense films.", "g_per_cm3": 7.13}, "thermal_conductivity": {"method": "Calculated by the harmonic theory of Allen and Feldman, in r²SCAN+rVV10 without spin, by our plane-wave PAW DFT code. That relaxed the cell's atoms again at its volume, to 0.003 eV/Å, and found its force constants by perturbation theory, at 500 eV and Γ. They were interpolated to 4×4×4 wavevectors, with the long-ranged forces of the Born charges. A mode's diffusivity sums its couplings to the others by the heat flux, and we gave that sum's delta function a Gaussian's standard deviation of 1.3 meV, which is four spacings of the lower half of the modes. The modes have Bose–Einstein statistics, and the structure is frozen at every temperature. Anharmonicity, the long free paths of sound waves, any electrons' heat and a film's interfaces are left out.", "known_error": "It usually reads low, and it failed its check on films. For about 55 bulk oxide glasses at room temperature, it gave a median 0.8 of the measured value, and 0.65 to 1.1 for eight in ten. About a quarter of those were measured as diffusivities, which we multiplied by our own heat capacities. For 19 oxide and nitride films the median was 0.8 too, but that range was 0.5 to 1.6, and it predicted the changes between one laboratory's films no better than assuming none. In–Zn and In–Ga–Zn oxides read 0.45 to 0.75, and no oxide of Hf or Zr could be checked. Other temperatures are nearly unchecked, and the cold values can be much lower still, as Si₃N₄'s was at 100 K.", "at_300_k_w_per_m_k": 0.804, "along_x_y_and_z_at_300_k_w_per_m_k": [0.787, 0.803, 0.822], "by_temperature_w_per_m_k": {"100 K": 0.369, "150 K": 0.528, "200 K": 0.65, "250 K": 0.739, "300 K": 0.804, "400 K": 0.887, "500 K": 0.935, "600 K": 0.964}}, "dielectric_response": {"method": "Perturbation theory in r²SCAN+rVV10 by our DFT code, on a shifted 2×2×2 mesh, with the ions' part from the harmonic modes at Γ. One soft mode can dominate that part in a cell.", "known_error": "These weren't themselves checked against measurements. In 356 oxide cells both constants were a median 2% above those of a method in VASP, whose static constant erred by about 25% against measured oxides. That one was 1.6 to 1.8 times too high for five of nine films with much La or Zr, and only 0.4 to 0.6 of the four highest measured constants, those of Nb₂O₅, SrTa₂O₆, LaLuO₃ and a bismuth borate.", "electronic_dielectric_constant": 4.14, "static_dielectric_constant": 17.4, "mean_born_charges_e": {"Hf": 4.95, "O": -2.33, "Si": 3.72, "Ti": 4.71, "Zr": 5.16}}, "run_times": ["r²SCAN+rVV10 relaxation, perturbation theory with a field and Allen–Feldman sums in our DFT code (99 atoms): 682 s on 16 vCPUs (AMD EPYC)."]}